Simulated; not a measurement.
{"formula": "Ni2Pd5Au5", "space_group": "C2/m", "property": "electric field gradients and quadrupole couplings", "method": {"name": "r²SCAN", "program": "our DFT code", "known_error": "These runs use our DFT code's usual PAW data, as the ground state did."}, "notes": ["The gradients are for atoms at rest. Vzz is the tensor's principal value of largest size. A coupling is the size of eQVzz/h, for the isotope's tabulated quadrupole moment Q (Stone, IAEA, INDC(NDS)-0833, 2021). A site's number counts its element's sites in the structure's order.", "Spin–orbit coupling is left out, which can move the gradients at and beside Au. In our tests it moved some heavy elements' by next to nothing, and Bi's in Bi₂Se₃ by over half.", "The gradients are those of the magnetic state, whose order, uneven filling of the orbitals or slight distortion can give a site a gradient or an asymmetry that the structure's symmetry forbids. Where it makes a site's atoms differ, the largest is given. An NQR line leaves out the hyperfine field of that order, which would split it.", "The remaining notes are on the crystal's structure and ground state.", "r²SCAN can give a metal moments that are too large, or that the real one lacks, and can choose the wrong order."], "caution": "Some of these results are doubtful; see the notes after them.", "structure": {"cell": {"a": 12.067, "b": 3.922, "c": 8.789, "beta": 117.28}, "sites": [["Ni", "4i", 0.3323, 0, 0.0028], ["Pd", "2a", 0, 0, 0], ["Pd", "4i", 0.0904, 0, 0.7665], ["Pd", "4i", 0.1671, 0, 0.5006], ["Au", "2d", 0, 0.5, 0.5], ["Au", "4i", 0.2483, 0, 0.2336], ["Au", "4i", 0.419, 0, 0.7566]], "relaxed_in": "r²SCAN", "starting_structure": "a calculated one from the Alexandria database"}, "values": {"sites": {"Ni": {"Vzz_1e21_V_per_m2": -3.87, "asymmetry": 0.18, "isotope": "61Ni", "quadrupole_coupling_size_MHz": 15.1, "highest_NQR_line_MHz": 7.62}, "Pd1": {"Vzz_1e21_V_per_m2": -2.46, "asymmetry": 0.18, "isotope": "105Pd", "quadrupole_coupling_size_MHz": 39.3, "highest_NQR_line_MHz": 11.7}, "Pd2": {"Vzz_1e21_V_per_m2": -2.73, "asymmetry": 0.33, "isotope": "105Pd", "quadrupole_coupling_size_MHz": 43.6, "highest_NQR_line_MHz": 12.8}, "Pd3": {"Vzz_1e21_V_per_m2": 0.59, "asymmetry": 0.16, "isotope": "105Pd", "quadrupole_coupling_size_MHz": 9.37, "highest_NQR_line_MHz": 2.8}, "Au1": {"Vzz_1e21_V_per_m2": -2.36, "asymmetry": 0.67, "Vzz_axis": "at 45° to its shortest bond (to Pd)", "isotope": "197Au", "quadrupole_coupling_size_MHz": 31.2, "highest_NQR_line_MHz": 16.7}, "Au2": {"Vzz_1e21_V_per_m2": -3.66, "asymmetry": 0.05, "Vzz_axis": "at 51° to its shortest bond (to Ni)", "isotope": "197Au", "quadrupole_coupling_size_MHz": 48.5, "highest_NQR_line_MHz": 24.2}, "Au3": {"Vzz_1e21_V_per_m2": 4.4, "asymmetry": 0.65, "Vzz_axis": "at 85° to its shortest bond (to Pd)", "isotope": "197Au", "quadrupole_coupling_size_MHz": 58.2, "highest_NQR_line_MHz": 31.1}}}, "ground_state": {"method": "r²SCAN", "program": "our DFT code", "energy_above_hull_meV_per_atom": 56, "magnetic_order": "ferromagnetic", "kind_of_order_is_decided_in_this_method": false}, "notes_on_the_results": {"notes": ["At Au1, a coarser mesh of k-points changes the gradient by 8%.", "At Au2, a coarser mesh of k-points changes the gradient by 6%.", "By Löwdin's projections in our DFT code, Au1's d orbitals hold 9.74 electrons, and dxy + dx²−y² − (dxz + dyz)/2 − dz² is +0.01, with z along the axis of Vzz; Au2's d orbitals hold 9.71 electrons, and dxy + dx²−y² − (dxz + dyz)/2 − dz² is −0.01, with z along the axis of Vzz; Au3's d orbitals hold 9.73 electrons, and dxy + dx²−y² − (dxz + dyz)/2 − dz² is +0.01, with z along the axis of Vzz. These counts move charge from anions to cations, so they compare only between sites with like neighbours, and to about 0.03 electron. A positive imbalance makes Vzz more positive, but uneven p orbitals, which aren't counted, often outweigh it.", "The gradient at Pd1, Pd2 and Pd3 is what is left of large parts that cancel. In our repeats of gradients over 0.3 × 10²¹ V/m² that passed our other checks, our DFT code's and VASP's sizes differed by over a quarter at 3 of 36 sites of Pd.", "The gradient at Au1, Au2 and Au3 is less sure than the known error says. Those of linear gold(I) were 11 to 38% too small, and those of square-planar gold(III) up to 1.9 mm/s off, most of all where the measured one is near zero.", "The gradient at Ni is less sure than the known error says. In our repeats of gradients over 0.3 × 10²¹ V/m² that passed our other checks, our DFT code's and VASP's sizes differed by over a quarter at 17 of 48 sites of Ni, against 4% of the sites of most other elements.", "At Ni, Pd1, Pd2 and Pd3, a coarser mesh of k-points may change the gradient by up to a quarter, or by 0.04 × 10²¹ V/m² where it is small.", "The remaining notes are on the crystal's structure and ground state.", "The magnetic order is undecided, since the lowest states are too close to rank with confidence."]}, "run_times": {"this_property": ["Our DFT code, r²SCAN single point with electric field gradients (12 atoms, 1,120 k-points, spin-polarised): 5.3 min on 16 vCPUs (Intel Xeon).", "Our DFT code, r²SCAN single point with electric field gradients on a coarser k-mesh as a check (12 atoms, 525 k-points, spin-polarised): 2.1 min on 16 vCPUs (Intel Xeon).", "Our DFT code, r²SCAN single point, with its SCF unconverged (12 atoms, 640 k-points, spin-polarised): 6.4 min on 16 vCPUs (Intel Xeon).", "Our DFT code, r²SCAN single point (12 atoms, 640 k-points, spin-polarised): 7.2 min on 32 vCPUs (Intel Xeon).", "Together these used 7.5 vCPU-hours."]}}